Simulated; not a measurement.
{"formula": "Zr3TiSb2", "space_group": "Immm", "property": "Bader charges", "method": {"name": "r²SCAN, with Bader's analysis of the density", "program": "our DFT code", "known_error": "In our tests on over 100 crystals, our DFT code's and VASP's mean charges of an element differed by 0.01 e in the median, and by about 0.3 e at most, in perchlorates, where our DFT code's match a calculation with all the electrons."}, "notes": ["Sites are numbered by element in the order of the structure's list, and are given only where an element's atoms differ by 0.05 e or more.", "A Bader charge is not an oxidation state: in a salt it's usually smaller, and in an alloy it also counts how the atoms share the space.", "Our own script averages the atoms' charges, and gives any maximum of the density on a bond between two like atoms of a non-metal or metalloid to those atoms.", "Electrons between the atoms, as in an electride, count as an atom's unless the density has a maximum there.", "The values leave out spin–orbit coupling."], "caution": "The crystal's structure or ground state is in some doubt; see the notes after the results.", "values": {"mean_charges_e": {"Zr": 1.03, "Ti": 0.66, "Sb": -1.88}, "charges_of_unlike_sites_e": {"Zr1": 0.72, "Zr2": 1.18}, "mean_basin_volumes_Å3": {"Zr": 17.9, "Ti": 14.2, "Sb": 31.2}}, "structure": {"cell": {"a": 3.953, "b": 4.213, "c": 15.644}, "sites": [["Zr", "2a", 0, 0, 0], ["Zr", "4j", 0.5, 0, 0.176], ["Ti", "2c", 0.5, 0.5, 0], ["Sb", "4j", 0.5, 0, 0.3645]], "relaxed_in": "r²SCAN", "starting_structure": "a calculated one from the Alexandria database"}, "ground_state": {"method": "r²SCAN", "program": "our DFT code", "energy_above_hull_meV_per_atom": 0, "magnetic_order": "antiferromagnetic"}, "notes_on_the_results": {"notes": ["The remaining notes are on the crystal's structure and ground state.", "Only some starts reach its moments, and DFT often gives such a metal moments that the real one lacks, so this one's may not be real."]}, "run_times": {"this_property": ["Our DFT code, r²SCAN single point with Bader charges (12 atoms, 405 k-points, spin-polarised): 49 s on 16 vCPUs (AMD EPYC)."]}}